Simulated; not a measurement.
{"formula": "Ba3Rh2ZrO9", "space_group": "P6_3/mmc", "property": "magnetic moments under pressure", "method": {"name": "r²SCAN, from cells of slightly less and more volume with the shape and atoms relaxed, at 0 K", "program": "dft", "known_error": "In our tests of r²SCAN on three strongly magnetic metals, the net moment's fall with pressure was within 12% of the measured one in two of them, but three times too small in YFe₂, and in 29 crystals whose d ln m/d ln V was 1 or more, another meta-GGA found no magnetic order in half, and typically differed by a factor of two in the rest."}, "notes": ["The remaining notes are on the crystal's structure and ground state.", "Without a U, r²SCAN can turn an insulating oxide or halide with moments into a metal.", "r²SCAN can give a metal moments that are too large, or that the real one lacks, and can choose the wrong order."], "caution": "The crystal's structure or ground state is in some doubt; see the notes after the results.", "structure": {"cell": {"a": 5.799, "c": 14.375}, "sites": [["Ba", "2b", 0, 0, 0.25], ["Ba", "4f", "1/3", "2/3", 0.0928], ["Rh", "4f", "1/3", "2/3", 0.6606], ["Zr", "2a", 0, 0, 0], ["O", "6h", 0.5131, 0.0262, 0.25], ["O", "12k", 0.1696, 0.3392, 0.5826]], "relaxed_in": "r²SCAN", "starting_structure": "a guess, made by putting other elements into another crystal's structure, and relaxing or resizing it with learned potentials"}, "values": {"log_moment_slope_with_log_volume": 0.09, "hydrostatic_bulk_modulus_GPa": 141}, "ground_state": {"method": "r²SCAN", "program": "dft", "energy_above_hull_meV_per_atom": 0, "magnetic_order": "ferromagnetic"}, "notes_on_the_results": {"notes": ["With 2% less and more volume (steps of 0.02 in ln V), and the shape and atoms relaxed, in the same magnetic order, the pressure changes by +2.97 and −2.69 GPa, which is a bulk modulus of 141 GPa. Each 1% of volume changes a by 0.36% and c by 0.28%.", "The integral of the spin density's size, which is 0.14 μB per atom, changes by −0.18% when squeezed and by +0.19% when stretched, so d ln m/d ln V is 0.09. The net moment doesn't change.", "The remaining notes are on the crystal's structure and ground state.", "The Rh ions lie on a symmetry axis and, by a rough count from the net moment, may have their d level partly filled, and no run started from a Jahn–Teller distortion that alternates from ion to ion. So r²SCAN could have missed a gap that needs such a distortion, or an order of the orbitals or charges.", "The ground state's Fermi level lies about 0.5 eV below a gap of about 1.6 eV, with 4 holes between them for every 30 atoms.", "The ground state leaves out spin–orbit coupling, which is strong on Rh, and can change or remove the moments, and with them the order and any gap."]}, "run_times": {"this_property": ["r²SCAN relaxation in a fixed cell, 5 runs (30 atoms, 324 k-points, spin-polarised): from 35 s (2 steps) to 88 s (5 steps) on 16 vCPUs (AMD EPYC), summing to 5.2 min."]}}